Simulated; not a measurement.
{"reaction": "ZnCl2(SMe2) → ZnCl2 + Me2S", "what": "Loss of SMe2 from dichloro(dimethyl sulfide)zinc as a neutral molecule, in the gas", "ligands": {"SMe2": "dimethyl sulfide"}, "about": "Each species is calculated as one uncharged molecule in vacuum, in its lowest form found, whatever its form in a real solid, liquid or vapour. Molecules are chosen to fill series, and some have never been made.", "series": ["Loss of SMe2 from MCl2(SMe2) as a neutral molecule, in the gas", "Loss of L from ZnCl2L as a neutral molecule, in the gas", "Loss of SMe2 from Zn(SMe2)Z2 as a neutral molecule, in the gas"], "method": {"program": "The DFT code, in Gaussian basis sets, with all electrons and scalar relativity (X2C).", "structures": "Shapes, conformers and spins were searched with the learned potential OrbMol-v2. The lowest few of each spin were then relaxed in PBE0-D3(BJ), which also gave the harmonic vibrations. That used x2c-TZVPPall on C and H, and the energies' basis on other atoms.", "energies": "Single points on those structures, each with a search for lower electronic states, in x2c-TZVPPall (quadruple zeta from K on) with added diffuse functions, and with no counterpoise correction. Open shells are unrestricted, and so is a singlet where that lowers it. Each species has the spin that is lowest in ωB97M-V, which is the main method. ωB97M(2) is a double hybrid.", "CCSD(T)": "On restricted Hartree–Fock orbitals, in x2c-TZVPPall, plus MP2's change on going to x2c-QZVPPall with added diffuse functions. Hf to Hg instead have cc-pwCVTZ-PP and cc-pwCVQZ-PP, with core potentials. The valence is correlated, with any shells just under it, and the rest is frozen. It isn't extrapolated to a complete basis.", "thermal_terms": "An ideal gas at 1 bar, of rigid rotors with PBE0-D3(BJ)'s unscaled harmonic vibrations. The entropy of modes under about 100 cm⁻¹ is damped by Grimme's formula. Only one conformer counts, so entropies and free energies of floppy molecules are rough. All the methods share these terms, and the spin–orbit shift.", "charges_and_bond_orders": "Intrinsic charges and spin populations come from the DFT code's own form of intrinsic atomic orbitals, and bond orders are Wiberg–Mayer indices in similar orbitals.", "spin_orbit_coupling": "Only degenerate radicals' first-order lowering is counted, from their PBE0 orbitals, or for a free atom from the DFT code's built-in PBE atom."}, "check_against_measurements": "This reaction counts as unchecked, as the check had too few cases like it. On 25 measured binding enthalpies of neutral ligands (mostly CO on transition metals, and amines and ethers on group 13), ωB97M-V is off by a mean of 13 kJ/mol (12%), and misses the marks that were set beforehand.", "check_of_the_search": "Of 139 random reactions that were searched again, with 2.5 times the effort and other random starts, 0 of 263 species and 2 of 32 saddles came out over 4 kJ/mol lower. The largest fall in a barrier was 41 kJ/mol (13%). The reaction enthalpies moved by a mean of 0.1 kJ/mol (0.04%). That leaves out 1 whose repeat hadn't ended.", "products_less_reactants": {"enthalpy_at_298_K_kJ_per_mol": {"ωB97M-V": 70.7, "PBE0-D3(BJ)": 76.2, "r²SCAN-D4": 78.4, "ωB97M(2)": 72.4, "CCSD(T)": 73.9}, "agreement": "The 5 values agree on its sign. They span 8 kJ/mol, or 11% of ωB97M-V's.", "its_parts_kJ_per_mol": {"ωB97M-V electronic energy": 75.6, "spin–orbit shift": 0.0, "PBE0-D3(BJ) zero-point energy": -3.8, "heating to 298 K": -1.1}, "PBE0-D3(BJ)_entropy_at_298_K_J_per_mol_K": 126, "ωB97M-V_Gibbs_energy_at_1_bar_kJ_per_mol": {"298 K": 33, "500 K": 6, "700 K": -21}, "D3(BJ)_dispersion's_part_of_PBE0's_value_kJ_per_mol": 14.8}, "the_broken_bond_in_PBE0-D3(BJ)": {"ligand": "SMe2", "distances_Å": {"Zn–S": 2.427}, "bond_order": 0.22, "relaxed_force_constant_N_per_m": 60, "ligand's_intrinsic_charge_e": 0.12, "ligand's_Bader_charge_e": 0.17, "electronic_energy_to_part_the_unrelaxed_fragments_kJ_per_mol": 113, "their_relaxation_afterwards_kJ_per_mol": {"the rest": -30, "the ligand": -2}}, "ceilings_on_the_rate": {"method": "A rough ceiling, as no path was searched: the equilibrium constant, times the rate at which the two products would rejoin if every collision of hard spheres 5 Å across did so, and at most kT/h. A barrier to rejoining, a change of spin or the need to line up makes the real rate lower, perhaps by powers of ten. It's the forward rate alone, in the high-pressure limit, so a small molecule at a reactor's pressure can be far slower, and a surface far faster. The rates aren't checked against measurements, and an error of 10 kJ/mol changes one 8-fold at 300 °C. The methods share their entropies, whose error can be tenfold too, and isn't in the spread.", "200 °C": {"log10_of_the_rate_per_s": {"ωB97M-V": 8.7, "PBE0-D3(BJ)": 8.1, "r²SCAN-D4": 7.9, "ωB97M(2)": 8.6, "CCSD(T)": 8.4}, "spread_across_methods_in_powers_of_ten": 0.9, "in_ωB97M-V": {"set_by": "the products' parting", "ΔH_kJ_per_mol": 69, "log10_of_the_prefactor_of_exp(−ΔH/RT)_per_s": 16.3}}, "300 °C": {"log10_of_the_rate_per_s": {"ωB97M-V": 10.1, "PBE0-D3(BJ)": 9.6, "r²SCAN-D4": 9.4, "ωB97M(2)": 10.0, "CCSD(T)": 9.8}, "spread_across_methods_in_powers_of_ten": 0.7, "in_ωB97M-V": {"set_by": "the products' parting", "ΔH_kJ_per_mol": 67, "log10_of_the_prefactor_of_exp(−ΔH/RT)_per_s": 16.3}}, "400 °C": {"log10_of_the_rate_per_s": {"ωB97M-V": 11.1, "PBE0-D3(BJ)": 10.6, "r²SCAN-D4": 10.5, "ωB97M(2)": 10.9, "CCSD(T)": 10.8}, "spread_across_methods_in_powers_of_ten": 0.6, "in_ωB97M-V": {"set_by": "the products' parting", "ΔH_kJ_per_mol": 66, "log10_of_the_prefactor_of_exp(−ΔH/RT)_per_s": 16.2}}}, "species": [{"species": "ZnCl2(SMe2)", "name": "dichloro(dimethyl sulfide)zinc", "formula": "C2H6Cl2SZn", "spin": "singlet", "starts_relaxed": {"by the learned potential": 40, "by DFT, until clearly higher": 2}, "in_PBE0-D3(BJ)": {"bonds_to_the_centre": [{"ligand": "Cl", "count": 2, "distances_Å": {"Zn–Cl": 2.129}, "bond_order": 0.42, "relaxed_force_constant_N_per_m": 206, "ligand's_intrinsic_charge_e": -0.73}, {"ligand": "SMe2", "count": 1, "distances_Å": {"Zn–S": 2.427}, "bond_order": 0.22, "relaxed_force_constant_N_per_m": 60, "ligand's_intrinsic_charge_e": 0.12}], "angles_degrees": {"Cl–Zn–Cl": [146], "Cl–Zn–S": [107]}, "centre's_charge_e": {"intrinsic": 1.34, "Bader": 1.08}, "dipole_moment_D": 6.18, "highest_filled_level_eV": -7.82, "orbital_gap_eV": 6.96, "zero_point_energy_kJ_per_mol": 209.2, "entropy_at_298_K_J_per_mol_K": 431, "strongest_harmonic_infrared_bands_[cm⁻¹,km/mol]": [[104, 25], [227, 19], [336, 18], [441, 73], [1460, 48]], "atoms_Å": "Zn 0.000 0.000 0.000; Cl -1.076 -1.581 0.934; Cl -0.108 1.730 -1.236; C 3.109 0.032 -1.139; S 2.355 -0.394 0.436; C 2.460 -2.188 0.431; H 4.178 -0.169 -1.097; H 2.933 1.096 -1.290; H 2.644 -0.522 -1.952; H 3.500 -2.492 0.534; H 2.027 -2.598 -0.479; H 1.881 -2.535 1.285"}}, {"species": "ZnCl2", "name": "zinc dichloride", "formula": "Cl2Zn", "spin": "singlet", "starts_relaxed": {"by the learned potential": 8, "by DFT, until clearly higher": 3}, "in_PBE0-D3(BJ)": {"bonds_to_the_centre": [{"ligand": "Cl", "count": 2, "distances_Å": {"Zn–Cl": 2.066}, "bond_order": 0.51, "relaxed_force_constant_N_per_m": 273, "ligand's_intrinsic_charge_e": -0.67}], "angles_degrees": {"Cl–Zn–Cl": [180]}, "centre's_charge_e": {"intrinsic": 1.34, "Bader": 1.11}, "dipole_moment_D": 0.0, "highest_filled_level_eV": -9.17, "orbital_gap_eV": 7.49, "zero_point_energy_kJ_per_mol": 6.6, "entropy_at_298_K_J_per_mol_K": 274, "strongest_harmonic_infrared_bands_[cm⁻¹,km/mol]": [[109, 24], [519, 76]], "atoms_Å": "Zn 0.000 0.000 0.000; Cl 1.932 -0.176 0.710; Cl -1.933 0.175 -0.709"}}, {"species": "Me2S", "name": "dimethyl sulfide", "formula": "C2H6S", "smiles": "CSC", "spin": "singlet"}], "run_times": ["search over shapes, conformers and spins, with the learned potential OrbMol-v2, 3 runs (3 to 12 atoms): 10 to 60 s each on 4 vCPUs (AMD EPYC, Intel Xeon).", "PBE0-D3(BJ) relaxations and vibrations, in the DFT code (12 atoms): 129 s on 8 vCPUs (AMD EPYC).", "single points in four functionals, with PBE0's charges and bond orders, in the DFT code (12 atoms): 79 s on 8 vCPUs (AMD EPYC).", "PBE0-D3(BJ) relaxations and vibrations, in the DFT code, 2 runs (3 to 9 atoms): 12 to 43 s each on 4 vCPUs (AMD EPYC).", "single points in four functionals, with PBE0's charges and bond orders, in the DFT code, 2 runs (3 to 9 atoms): 15 to 29 s each on 4 vCPUs (AMD EPYC).", "CCSD(T) in a triple-zeta basis, and MP2 in a quadruple-zeta one, in the DFT code (12 atoms): 108 s on 16 vCPUs (AMD EPYC).", "CCSD(T) in a triple-zeta basis, and MP2 in a quadruple-zeta one, in the DFT code (3 atoms): 9 s on 4 vCPUs (AMD EPYC).", "CCSD(T) in a triple-zeta basis, and MP2 in a quadruple-zeta one, in the DFT code (9 atoms): 10 s on 8 vCPUs (AMD EPYC).", "PBE0-D3(BJ) single points of the two unrelaxed fragments, in the DFT code (3 atoms): 6 s on 4 vCPUs (AMD EPYC)."]}